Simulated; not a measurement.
{"material": "amorphous SiO₂/largely crystalline HfO₂ with an oxide layer of 50% Ge and 50% Ti", "family": "dipole layers between amorphous silica and largely crystalline hafnia", "design": {"dopant": "Ge", "codopant": "Ti", "share": 50}, "added_cations_1e14_per_cm2": {"Ge": 3.63, "Ti": 3.63}, "method": "Learned potentials made this structure. NEP89 quenched the two films, and PET-MAD relaxed them, and then, with every mass set to 25 u, melted the middle of the stack at 5000 K, held it at 3200 K for 4.5 ps, cooled it to 1400 K in 9 ps and then to 100 K, and relaxed it. r²SCAN at 500 eV (PAW, Γ point, dipole correction) then relaxed it for up to 12 steps, towards 0.12 eV/Å. Atoms tagged 0 stayed where the potentials put them, and those tagged 2 moved as one body. The undoped stacks' and crystalline oxides' values were calculated beforehand in the DFT code, with the same PAW files. A threshold shift is the vacuum step of a blank, which is the same stack with a layer of HfO₂, less this stack's.", "check_against_measurements": "This method missed its check: for six elements, differences between mean shifts were 0.32 V off, where 0.25 was allowed and predicting no change gives 0.44. That supports a large change's direction, and not its size. The other quantities are unchecked. No measured shift was compared for Ge. Measured with Ti alone, in other stacks: about +0.25 V for 1 nm of its oxide (Maeng et al., Applied Physics Letters 96, 082905, 2010).", "limits": "There is no silicon channel, gate metal or fixed charge, and the layer was put at the interface by hand. The potentials have no explicit long-range electrostatics. PET-MAD's energies favour large dipoles more than r²SCAN's do, so it probably exaggerates differences between layers. The slab's free faces can set its gap. The melt's height is fixed by an assumed volume for each oxide, which the added thickness mostly repeats.", "note": "This is one small glass. Its step scatters from glass to glass by 0.6 to 1.2 V, depending on the layer, so only the mean of many is a prediction. A state's shares are as the DFT code divides it among the atoms, and another division would give other shares.", "zero_of_the_shifts": "The blank only adds HfO₂ to HfO₂, which should shift nothing, yet its vacuum step lies 0.26 ± 0.05 V from that of the stack with no layer, for an unknown cause. So the zero of these shifts is unsure by about that much, and those from the blank were mostly more negative than the measured ones. This layer's mean shift is negative from the blank and positive from the stack with no layer, so the calculation doesn't show which way it moves a threshold.", "threshold_shift_of_all_cells_V": {"mean": -0.12, "standard_error": 0.07, "cells": 124, "mean_from_the_stack_with_no_layer": 0.134}, "r2SCAN": {"vacuum_step_hafnia_less_silica_eV": -1.45, "slab_gap_eV": 3.708, "highest_filled_state_shares": {"O": 0.94, "Si": 0.0, "Hf": 0.04, "Ti": 0.01, "Ge": 0.01}, "lowest_empty_state_shares": {"O": 0.22, "Si": 0.01, "Hf": 0.04, "Ti": 0.73, "Ge": 0.0}, "threshold_shift_V": 0.903, "largest_force_left_eV_per_angstrom": 0.078, "dopants": {"Ge": {"effective_coordination_number": 4.15, "oxygen_bond_angstrom": 1.767, "share_of_its_oxygens_on_Si": 0.12, "share_of_its_oxygens_on_Hf": 0.82}, "Ti": {"effective_coordination_number": 3.72, "oxygen_bond_angstrom": 1.803, "share_of_its_oxygens_on_Si": 0.57, "share_of_its_oxygens_on_Hf": 0.29}}, "Si_O_Si_bridges": 42, "oxygens_on_one_Si": 12, "O_O_bonds": 0}, "structure_from_the_learned_potentials": {"cell_angstrom": [10.5, 10.5, 29.0], "elements": "O O Si Si O O O O O Si O O O Si Si Si O O Si O Si O O Si O Si O Si O O O O O O O Si Si O Si O Si Si Si O O O Si Si O Si O O O O Si O O Si O O O O O O Si O O O O O Si O Hf O O O O Hf Hf Hf O O O O O Hf O Hf O Hf O O O O Hf Hf O O Hf O O O Hf Hf Hf O O O O Hf O O Hf O O Hf Hf O O O O O O O O Hf O Hf O O O O Hf O O O Hf Hf O Hf O O Hf O O O Ti O Ge O O O O Ge O O Ge O Ti Ti O O O Ti O O Ge O", "tags": "010111000101001111101011001110110110000000100001010000011011101101010011221212221111212121112222121211121222112221121122122111121112122122211212111111111111111111111111", "positions_angstrom": [[4.548, 9.423, 6.224], [9.827, 3.539, 9.268], [1.286, 8.733, 8.833], [0.62, 2.626, 9.623], [5.425, 5.064, 15.662], [3.725, 1.804, 10.892], [8.358, 1.677, 8.394], [8.595, 7.397, 7.688], [8.01, 4.345, 7.5], [4.538, 5.485, 10.055], [7.079, 8.586, 5.735], [0.364, 1.702, 10.911], [4.397, 6.359, 8.611], [4.321, 5.8, 7.115], [6.431, 9.835, 13.302], [5.856, 2.248, 13.509], [8.864, 8.626, 10.04], [8.215, 4.852, 12.004], [9.397, 5.783, 11.416], [0.946, 1.65, 8.376], [9.36, 7.372, 9.096], [2.76, 8.645, 8.146], [5.948, 1.455, 9.629], [6.139, 6.455, 15.17], [8.089, 6.135, 5.508], [7.242, 4.876, 6.155], [7.371, 9.0, 12.294], [4.562, 2.335, 9.615], [6.54, 0.915, 12.899], [6.336, 0.711, 5.252], [4.918, 9.278, 13.093], [3.112, 5.683, 10.844], [6.229, 2.314, 7.292], [7.17, 1.902, 18.83], [2.279, 3.725, 12.477], [0.662, 1.818, 6.766], [0.393, 9.435, 6.159], [3.767, 2.085, 8.226], [6.037, 2.273, 5.694], [2.039, 2.406, 6.19], [8.977, 3.139, 7.963], [6.831, 1.205, 8.292], [4.026, 8.681, 14.317], [0.237, 0.528, 5.86], [6.647, 10.227, 7.671], [4.456, 2.57, 5.553], [3.451, 2.866, 6.809], [8.818, 8.658, 11.679], [1.895, 8.942, 5.717], [1.89, 4.667, 11.215], [9.952, 2.892, 6.681], [6.951, 3.549, 5.183], [3.434, 4.455, 7.091], [9.718, 8.455, 5.565], [8.378, 7.651, 6.1], [4.829, 3.928, 9.696], [1.791, 3.698, 9.903], [3.227, 8.516, 6.572], [2.583, 8.163, 13.864], [0.431, 5.29, 11.53], [4.276, 2.037, 13.712], [3.613, 6.975, 6.244], [6.084, 3.621, 12.683], [5.76, 5.806, 11.124], [6.135, 9.835, 6.174], [8.954, 6.03, 9.876], [0.512, 7.299, 9.01], [9.326, 7.211, 12.194], [0.296, 9.447, 7.772], [5.799, 5.492, 6.549], [6.642, 5.122, 12.347], [1.413, 9.514, 10.231], [1.521, 0.172, 22.288], [5.356, 8.926, 21.808], [9.053, 5.442, 18.16], [0.152, 0.176, 23.76], [1.269, 7.087, 19.817], [9.358, 1.921, 23.388], [1.52, 7.172, 22.286], [9.358, 8.92, 23.39], [6.443, 2.342, 15.032], [9.21, 0.089, 19.587], [3.916, 0.175, 19.823], [7.268, 7.113, 16.181], [5.401, 7.175, 23.767], [7.816, 7.071, 18.323], [8.213, 0.171, 23.816], [5.042, 5.392, 19.734], [2.633, 1.922, 22.004], [10.474, 5.403, 19.589], [3.983, 3.5, 19.851], [1.931, 7.357, 16.512], [0.153, 7.174, 23.761], [8.212, 3.672, 23.815], [4.105, 8.92, 23.392], [6.769, 7.172, 22.293], [3.618, 5.515, 18.233], [0.106, 5.428, 21.803], [8.902, 2.037, 16.07], [7.881, 1.922, 22.004], [1.68, 9.233, 18.36], [6.46, 0.065, 20.18], [7.875, 3.83, 18.708], [1.52, 3.672, 22.287], [5.261, 8.814, 19.717], [8.212, 7.171, 23.817], [5.401, 0.174, 23.765], [7.882, 5.423, 22.003], [1.882, 1.719, 18.348], [5.274, 1.938, 19.562], [7.883, 8.921, 22.004], [5.401, 3.674, 23.767], [4.105, 5.421, 23.393], [1.026, 4.872, 17.737], [1.317, 3.71, 20.011], [4.106, 1.92, 23.393], [8.747, 9.254, 15.773], [6.545, 7.212, 20.106], [0.106, 8.926, 21.804], [5.355, 5.426, 21.809], [3.998, 7.242, 20.027], [0.152, 3.673, 23.759], [2.96, 3.673, 23.815], [6.823, 9.011, 18.264], [4.017, 9.86, 15.462], [0.041, 2.073, 19.658], [6.437, 3.744, 20.209], [6.77, 0.171, 22.293], [4.85, 3.06, 17.607], [9.312, 3.708, 20.121], [0.994, 5.596, 14.703], [2.961, 0.171, 23.815], [2.738, 7.332, 18.297], [0.106, 1.927, 21.802], [2.634, 8.922, 22.0], [1.1, 0.229, 20.238], [9.357, 5.422, 23.389], [6.769, 3.672, 22.293], [5.354, 1.927, 21.809], [2.742, 3.679, 18.154], [4.343, 8.543, 17.858], [2.96, 7.172, 23.814], [10.353, 8.827, 19.506], [2.633, 5.422, 22.002], [8.012, 0.326, 17.017], [5.233, 0.552, 17.67], [0.785, 0.067, 11.568], [2.533, 3.542, 16.158], [5.879, 3.521, 16.278], [9.234, 7.212, 19.903], [10.135, 8.184, 14.899], [9.6, 2.375, 17.935], [7.583, 3.572, 16.711], [1.016, 4.356, 15.912], [1.947, 0.577, 12.837], [9.363, 8.508, 17.694], [7.652, 0.168, 18.732], [6.834, 9.592, 14.896], [5.367, 9.68, 16.664], [1.233, 7.382, 14.894], [6.511, 5.431, 18.348], [9.818, 9.795, 12.226], [6.622, 6.113, 13.642], [2.963, 2.044, 12.51], [10.238, 3.3, 15.427], [9.456, 0.435, 15.052], [2.39, 0.186, 19.008], [4.902, 7.516, 15.087]]}, "structure_after_r2SCAN": {"cell_angstrom": [10.5, 10.5, 29.0], "elements": "O O Si Si O O O O O Si O O O Si Si Si O O Si O Si O O Si O Si O Si O O O O O O O Si Si O Si O Si Si Si O O O Si Si O Si O O O O Si O O Si O O O O O O Si O O O O O Si O Hf O O O O Hf Hf Hf O O O O O Hf O Hf O Hf O O O O Hf Hf O O Hf O O O Hf Hf Hf O O O O Hf O O Hf O O Hf Hf O O O O O O O O Hf O Hf O O O O Hf O O O Hf Hf O Hf O O Hf O O O Ti O Ge O O O O Ge O O Ge O Ti Ti O O O Ti O O Ge O", "tags": "010111000101001111101011001110110110000000100001010000011011101101010011221212221111212121112222121211121222112221121122122111121112122122211212111111111111111111111111", "positions_angstrom": [[4.548, 9.423, 6.224], [9.825, 3.528, 9.273], [1.286, 8.733, 8.833], [0.624, 2.625, 9.622], [5.455, 5.153, 15.567], [3.716, 1.816, 10.889], [8.358, 1.677, 8.394], [8.595, 7.397, 7.688], [8.01, 4.345, 7.5], [4.543, 5.493, 10.043], [7.079, 8.586, 5.735], [0.395, 1.711, 10.925], [4.397, 6.359, 8.611], [4.321, 5.8, 7.115], [6.439, 9.898, 13.195], [5.857, 2.295, 13.436], [8.885, 8.636, 10.012], [8.231, 4.836, 11.978], [9.407, 5.784, 11.401], [0.946, 1.65, 8.376], [9.366, 7.368, 9.087], [2.76, 8.645, 8.146], [5.948, 1.467, 9.627], [6.174, 6.537, 15.073], [8.089, 6.135, 5.508], [7.242, 4.876, 6.155], [7.374, 9.046, 12.202], [4.561, 2.34, 9.612], [6.546, 0.981, 12.795], [6.336, 0.711, 5.252], [4.925, 9.352, 12.975], [3.127, 5.676, 10.852], [6.229, 2.314, 7.292], [7.178, 2.004, 18.731], [2.268, 3.733, 12.48], [0.662, 1.818, 6.766], [0.393, 9.435, 6.159], [3.767, 2.085, 8.226], [6.037, 2.273, 5.694], [2.039, 2.406, 6.19], [8.977, 3.139, 7.963], [6.831, 1.205, 8.292], [4.045, 8.741, 14.2], [0.237, 0.528, 5.86], [6.647, 10.227, 7.671], [4.456, 2.57, 5.553], [3.451, 2.866, 6.809], [8.836, 8.674, 11.644], [1.895, 8.942, 5.717], [1.897, 4.668, 11.21], [9.952, 2.892, 6.681], [6.951, 3.549, 5.183], [3.434, 4.455, 7.091], [9.718, 8.455, 5.565], [8.378, 7.651, 6.1], [4.83, 3.932, 9.697], [1.792, 3.703, 9.897], [3.227, 8.516, 6.572], [2.613, 8.205, 13.735], [0.443, 5.307, 11.521], [4.287, 2.066, 13.69], [3.613, 6.975, 6.244], [6.058, 3.673, 12.619], [5.788, 5.844, 11.072], [6.135, 9.835, 6.174], [8.958, 6.026, 9.864], [0.512, 7.299, 9.01], [9.314, 7.218, 12.165], [0.296, 9.447, 7.772], [5.799, 5.492, 6.549], [6.661, 5.156, 12.291], [1.428, 9.512, 10.232], [1.528, 0.278, 22.174], [5.363, 9.032, 21.694], [9.073, 5.546, 18.058], [0.16, 0.282, 23.646], [1.283, 7.186, 19.693], [9.365, 2.028, 23.274], [1.528, 7.278, 22.172], [9.365, 9.027, 23.276], [6.471, 2.406, 14.946], [9.229, 0.19, 19.462], [3.926, 0.275, 19.713], [7.298, 7.2, 16.074], [5.408, 7.281, 23.653], [7.84, 7.171, 18.218], [8.22, 0.278, 23.702], [5.065, 5.497, 19.621], [2.64, 2.028, 21.89], [10.497, 5.502, 19.471], [3.995, 3.599, 19.74], [1.97, 7.427, 16.398], [0.161, 7.281, 23.647], [8.22, 3.779, 23.701], [4.112, 9.027, 23.278], [6.777, 7.278, 22.179], [3.645, 5.617, 18.133], [0.113, 5.534, 21.689], [8.936, 2.124, 15.954], [7.888, 2.029, 21.89], [1.704, 9.331, 18.251], [6.478, 0.162, 20.072], [7.897, 3.929, 18.597], [1.528, 3.778, 22.173], [5.277, 8.923, 19.603], [8.219, 7.278, 23.703], [5.408, 0.28, 23.651], [7.889, 5.529, 21.89], [1.906, 1.828, 18.239], [5.28, 2.041, 19.452], [7.891, 9.028, 21.89], [5.409, 3.78, 23.653], [4.112, 5.528, 23.279], [1.04, 4.962, 17.608], [1.337, 3.822, 19.893], [4.113, 2.027, 23.28], [8.776, 9.362, 15.674], [6.558, 7.317, 19.988], [0.114, 9.033, 21.69], [5.362, 5.533, 21.695], [4.012, 7.357, 19.924], [0.16, 3.78, 23.645], [2.968, 3.779, 23.701], [6.841, 9.114, 18.149], [4.026, 9.926, 15.339], [0.063, 2.172, 19.54], [6.45, 3.853, 20.094], [6.777, 0.277, 22.179], [4.882, 3.163, 17.5], [9.333, 3.803, 20.006], [0.992, 5.681, 14.57], [2.968, 0.278, 23.701], [2.765, 7.432, 18.193], [0.113, 2.033, 21.688], [2.641, 9.029, 21.886], [1.129, 0.333, 20.122], [9.364, 5.528, 23.275], [6.776, 3.779, 22.179], [5.362, 2.034, 21.695], [2.769, 3.79, 18.032], [4.366, 8.632, 17.744], [2.967, 7.278, 23.7], [10.371, 8.934, 19.386], [2.64, 5.529, 21.888], [8.02, 0.435, 16.904], [5.236, 0.647, 17.56], [0.806, 0.067, 11.572], [2.572, 3.652, 16.031], [5.914, 3.609, 16.169], [9.25, 7.325, 19.796], [10.164, 8.274, 14.822], [9.623, 2.468, 17.825], [7.617, 3.673, 16.601], [1.045, 4.452, 15.79], [1.967, 0.56, 12.845], [9.387, 8.615, 17.588], [7.662, 0.273, 18.62], [6.853, 9.677, 14.781], [5.368, 9.777, 16.55], [1.258, 7.461, 14.787], [6.53, 5.536, 18.234], [9.832, 9.797, 12.224], [6.676, 6.173, 13.561], [2.952, 2.048, 12.508], [10.277, 3.384, 15.323], [9.499, 0.521, 14.95], [2.408, 0.292, 18.884], [4.941, 7.596, 14.968]]}, "run_times": ["melt and quench of 2 cells with the learned potential PET-MAD, 64 runs (168 atoms): 2,103 to 5,665 s each on 4 vCPUs (AMD EPYC, Intel Xeon).", "r²SCAN relaxation, 126 runs (168 atoms): 106 to 608 s each on 16 vCPUs (AMD EPYC, Intel Xeon).", "HSE06 single point, 4 runs (168 atoms): 455 to 755 s each on 16 vCPUs (AMD EPYC)."]}